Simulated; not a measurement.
{"material": "Tl(0001) on HfGeO₄(001) (scheelite structure)", "family": "metal films on oxides and halides", "design": {"metal": "Tl(0001)", "substrate": "HfGeO4(001)"}, "interface": "Tl(0001) on HfGeO₄(001) (scheelite structure)", "metal_structure": "hcp", "model": "A clean film on a clean face, at 0 K. It is strained to a common cell with at least six of its atoms to a layer, and never to a smaller one or a multiple of that, even where the two lattices match, so it usually meets the face at many different sites. The work of adhesion is the work to part them, or twice the metal's surface energy if that is less. The contact angle follows from it by the Young–Dupré equation.", "method": "r²SCAN+rVV10 with PAW at 450 eV, in the DFT code. The learned potential PET-MAD searched for the face's reconstruction and the film's placing, and DFT relaxed the lowest that it found, with the ceramic's lower half held and the film's outer layers rigid. There is no dipole correction. Each material's crystal and surface energy, and an insulator's band edges, were calculated once beforehand, and aren't among this design's timed runs.", "check_against_measurements": {"summary": "The work of adhesion was compared with published wetting, mostly read at second hand (Harding 1970, Ogino 1973, Li 1992, Gladkikh 2015, and others). Nearly all is of liquid drops, whose works were divided by 0.78, the median ratio of the liquids' measured tensions to the calculated surface energies. On 46 pairs, changes were 0.73 J/m² off, against 0.84 for predicting none, but changes of substrate alone were no better than predicting none, and Fe, Co and Ni on silica came out about 1 J/m² too low. So the least change is supported only for a change of metal. A single contact angle, fitted to all pairs, does better, at 0.60. Pairs that reacted in the laboratory were left out, though some are allowed here, such as Ti on MgO. The angle was not scored, and the height and the barrier are unchecked. Three pairs that were found later, on Y₂O₃ and BaTiO₃, were missed by 0.4 to 0.6 J/m², and leave those figures nearly as they are. Only 16 of the listed crystals were compared, so the rest are unchecked, as are films of Sb, Bi and compounds.", "properties": {"work of adhesion": {"bar": "missed, with an error in a change of 0.73 J/m² where at most 0.45 was allowed, and 73% of signs right where 80% were needed", "least_change_taken_as_resolved": "0.8 J/m²"}}, "failed": {"a work of adhesion's change between two substrates": "an error in a change of 0.68 J/m², against a bar of 0.45 and 0.60 for predicting no change"}}, "known_limit": "The work to part is the strained film's, while the metal's surface energy is the unstrained one. The contact angle, the cap on the work of adhesion and any interface energy therefore mix the two, and may be biased where the strain changes the film's area by over 5%, as it does in this cell. The size of that bias wasn't calculated.", "work_of_adhesion_J_per_m2": 0.46, "work_to_part_J_per_m2": 0.46, "work_to_part_before_sides_relax_J_per_m2": 0.47, "work_to_part_by_PET_MAD_J_per_m2": 0.4, "given_back_as_sides_relax_J_per_m2": {"film": 0.01, "ceramic": 0.01}, "contact_angle_degrees": 92, "metal_surface_energy_J_per_m2": 0.47, "ceramic_surface_energy_mean_of_both_faces_J_per_m2": 1.44, "first_layer_above_highest_ceramic_atom_angstrom": 2.72, "first_layer_to_nearest_ceramic_atom": {"Tl–O": {"least_angstrom": 2.84, "mean_angstrom": 3.13, "film_atoms": 12, "film_atoms_near_the_least": 8, "near_means_within_angstrom": 0.35}, "Tl–Hf": {"least_angstrom": 3.82, "mean_angstrom": 4.17, "film_atoms": 12, "film_atoms_near_the_least": 7, "near_means_within_angstrom": 0.35}, "Tl–Ge": {"least_angstrom": 3.71, "mean_angstrom": 3.97, "film_atoms": 12, "film_atoms_near_the_least": 10, "near_means_within_angstrom": 0.35}}, "in_the_top_angstrom_of_a_cell_of_the_bare_face": "2 O, 1 Ge and 1 Hf", "area_angstrom2": 117.4, "film_principal_strains": [-0.0179, -0.055], "angle_as_laid_between_film_shortest_in_plane_bond_and_face_shortest_repeat_degrees": 14.0, "k_mesh": [4, 2, 1], "electron_barrier_with_HSE06_edges_eV": 1.38, "ceramic_HSE06_gap_on_its_mesh_eV": 6.27, "barrier_range_over_the_middle_atoms_eV": 0.2, "barrier_definition": "The bulk's HSE06 conduction edge, lined up on the electrostatic potential at the slab's middle atoms, less the slab's r²SCAN+rVV10 Fermi level. The range is the span of those atoms' line-ups. That span is between single sites of a thin, relaxed slab, and isn't the mean's error. In 173 test designs the innermost atoms alone moved the mean by at most about 0.25 eV.", "bulk_HSE06_and_r2SCAN_edges_seconds_on_16_CPUs": 67, "crystals": ["HfGeO₄ is indexed in I41/a, with a = 4.846 Å, c = 10.479 Å, as DFT relaxed it. It started from the Crystallography Open Database's entry 1001684, which PET-MAD relaxed first."], "structure_relaxed_by_PET_MAD": {"cell_angstrom": [[4.846, 4.846, 0.0], [-9.691, 14.537, 0.0], [0.0, 0.0, 32.215]], "elements": ["O", "O", "O", "O", "O", "O", "O", "O", "O", "O", "Hf", "Hf", "Hf", "Hf", "Hf", "Ge", "Ge", "Ge", "Ge", "Ge", "O", "O", "O", "O", "O", "O", "O", "O", "O", "O", "O", "O", "O", "O", "O", "O", "O", "O", "O", "O", "Ge", "Ge", "Ge", "Ge", "Ge", "Hf", "Hf", "Hf", "Hf", "Hf", "O", "O", "O", "O", "O", "O", "O", "O", "O", "O", "O", "O", "O", "O", "O", "O", "O", "O", "O", "O", "Hf", "Hf", "Hf", "Hf", "Hf", "Ge", "Ge", "Ge", "Ge", "Ge", "O", "O", "O", "O", "O", "O", "O", "O", "O", "O", "O", "O", "O", "O", "O", "O", "O", "O", "O", "O", "Hf", "Hf", "Hf", "Hf", "Hf", "Ge", "Ge", "Ge", "Ge", "Ge", "O", "O", "O", "O", "O", "O", "O", "O", "O", "O", "Tl", "Tl", "Tl", "Tl", "Tl", "Tl", "Tl", "Tl", "Tl", "Tl", "Tl", "Tl", "Tl", "Tl", "Tl", "Tl", "Tl", "Tl", "Tl", "Tl", "Tl", "Tl", "Tl", "Tl", "Tl", "Tl", "Tl", "Tl", "Tl", "Tl", "Tl", "Tl", "Tl", "Tl", "Tl", "Tl", "Tl", "Tl", "Tl", "Tl", "Tl", "Tl", "Tl", "Tl", "Tl", "Tl", "Tl", "Tl"], "positions_angstrom": [[-3.8, 10.874, 5.5], [-3.8, 15.72, 5.5], [1.046, 1.183, 5.5], [1.046, 6.029, 5.5], [-3.8, 6.029, 5.5], [-1.046, 13.353, 5.5], [-5.892, 13.353, 5.5], [-5.892, 18.198, 5.5], [-1.046, 3.662, 5.5], [-1.046, 8.507, 5.5], [-2.423, 14.537, 6.467], [-7.268, 14.537, 6.467], [2.423, 4.845, 6.467], [-2.423, 4.845, 6.467], [-2.423, 9.691, 6.467], [-4.846, 12.114, 6.219], [-4.846, 16.959, 6.219], [0.0, 2.422, 6.219], [0.0, 7.268, 6.219], [-0.0, 12.114, 6.219], [-3.606, 12.995, 7.172], [-8.451, 12.995, 7.172], [1.24, 3.304, 7.172], [1.24, 8.15, 7.172], [-3.606, 8.15, 7.172], [-1.24, 11.232, 7.172], [-6.086, 11.232, 7.172], [-6.086, 16.078, 7.172], [3.606, 6.387, 7.172], [-1.24, 6.387, 7.172], [-1.326, 13.697, 8.188], [-6.171, 13.697, 8.188], [3.52, 4.006, 8.188], [-1.326, 4.006, 8.188], [-1.326, 8.852, 8.188], [-3.52, 10.53, 8.188], [-3.52, 15.376, 8.188], [-8.366, 15.376, 8.188], [1.326, 5.685, 8.188], [-3.52, 5.685, 8.188], [-4.846, 9.691, 9.004], [-4.846, 14.537, 9.004], [4.846, 4.846, 9.004], [-0.0, 4.846, 9.004], [-0.0, 9.691, 9.004], [-2.423, 12.114, 9.004], [-7.269, 12.114, 9.004], [2.423, 2.423, 9.004], [2.423, 7.268, 9.004], [-2.423, 7.268, 9.004], [-0.836, 10.991, 9.866], [-5.682, 10.991, 9.866], [-5.682, 15.837, 9.866], [-0.836, 1.3, 9.866], [-0.836, 6.145, 9.866], [-4.01, 13.237, 9.866], [-4.01, 18.083, 9.866], [0.836, 3.546, 9.866], [0.836, 8.392, 9.866], [-4.01, 8.392, 9.866], [-3.26, 11.009, 10.819], [-3.26, 15.854, 10.819], [-8.105, 15.854, 10.822], [1.588, 6.162, 10.821], [-3.259, 6.163, 10.818], [-1.587, 13.219, 10.818], [-6.434, 13.22, 10.821], [3.259, 3.528, 10.822], [-1.586, 3.528, 10.819], [-1.586, 8.373, 10.82], [-4.848, 12.116, 11.609], [-4.846, 16.959, 11.612], [0.001, 2.421, 11.611], [0.002, 7.266, 11.608], [-0.001, 12.114, 11.607], [-2.424, 9.691, 11.632], [-2.427, 14.535, 11.633], [-7.272, 14.536, 11.638], [2.426, 4.845, 11.637], [-2.42, 4.846, 11.632], [-1.107, 10.538, 12.483], [-5.95, 10.536, 12.48], [-5.95, 15.382, 12.484], [3.74, 5.695, 12.49], [-1.106, 5.697, 12.484], [-3.741, 13.687, 12.485], [-8.589, 13.69, 12.488], [1.102, 4.002, 12.483], [1.103, 8.847, 12.479], [-3.74, 8.843, 12.484], [-3.666, 11.238, 13.523], [-3.668, 16.081, 13.516], [1.178, 1.549, 13.528], [1.173, 6.4, 13.524], [-3.668, 6.396, 13.517], [-1.178, 12.987, 13.518], [-6.02, 12.984, 13.521], [-6.027, 17.838, 13.529], [-1.182, 3.304, 13.517], [-1.178, 8.143, 13.524], [-4.854, 9.696, 14.15], [-4.854, 14.541, 14.158], [-4.846, 19.382, 14.168], [0.006, 4.841, 14.155], [0.003, 9.69, 14.147], [-2.429, 12.121, 14.44], [-7.274, 12.115, 14.437], [-7.27, 16.96, 14.454], [2.424, 7.27, 14.439], [-2.422, 7.265, 14.436], [-3.46, 13.362, 15.212], [-8.31, 13.353, 15.207], [1.374, 3.672, 15.205], [1.383, 8.524, 15.199], [-3.465, 8.509, 15.206], [-1.378, 10.878, 15.207], [-6.228, 10.866, 15.198], [-6.223, 15.714, 15.206], [3.464, 6.038, 15.214], [-1.39, 6.024, 15.213], [-6.727, 21.33, 18.099], [-5.931, 18.133, 18.183], [-14.839, 29.48, 18.138], [-11.638, 28.715, 17.81], [-10.793, 25.441, 17.935], [-9.988, 22.192, 18.144], [-4.294, 23.786, 18.127], [-3.507, 20.58, 18.181], [-12.395, 31.923, 18.133], [-9.148, 31.084, 18.158], [-8.382, 27.845, 17.944], [-7.512, 24.564, 17.764], [-6.008, 23.083, 21.088], [-5.194, 19.847, 21.113], [-14.066, 31.147, 21.108], [-10.829, 30.314, 21.065], [-10.034, 27.109, 21.061], [-9.212, 23.893, 21.059], [-8.433, 20.666, 21.127], [-2.776, 22.276, 21.107], [-11.632, 33.567, 21.116], [-13.235, 27.914, 21.056], [-7.585, 29.512, 21.094], [-6.823, 26.283, 21.055], [-6.676, 21.331, 23.957], [-5.868, 18.1, 23.957], [-14.752, 29.407, 23.957], [-11.522, 28.599, 23.957], [-10.714, 25.369, 23.957], [-9.906, 22.138, 23.957], [-4.253, 23.754, 23.957], [-3.446, 20.523, 23.957], [-12.329, 31.83, 23.957], [-9.099, 31.022, 23.957], [-8.291, 27.792, 23.957], [-7.484, 24.561, 23.957], [-6.138, 23.215, 26.715], [-5.33, 19.985, 26.715], [-14.214, 31.291, 26.715], [-10.983, 30.484, 26.715], [-10.176, 27.253, 26.715], [-9.368, 24.023, 26.715], [-8.56, 20.792, 26.715], [-2.907, 22.408, 26.715], [-11.791, 33.714, 26.715], [-13.406, 28.061, 26.715], [-7.753, 29.676, 26.715], [-6.945, 26.446, 26.715]]}, "structure_relaxed_by_DFT": {"cell_angstrom": [[4.846, 4.846, 0.0], [-9.691, 14.537, 0.0], [0.0, 0.0, 32.215]], "elements": ["O", "O", "O", "O", "O", "O", "O", "O", "O", "O", "Hf", "Hf", "Hf", "Hf", "Hf", "Ge", "Ge", "Ge", "Ge", "Ge", "O", "O", "O", "O", "O", "O", "O", "O", "O", "O", "O", "O", "O", "O", "O", "O", "O", "O", "O", "O", "Ge", "Ge", "Ge", "Ge", "Ge", "Hf", "Hf", "Hf", "Hf", "Hf", "O", "O", "O", "O", "O", "O", "O", "O", "O", "O", "O", "O", "O", "O", "O", "O", "O", "O", "O", "O", "Hf", "Hf", "Hf", "Hf", "Hf", "Ge", "Ge", "Ge", "Ge", "Ge", "O", "O", "O", "O", "O", "O", "O", "O", "O", "O", "O", "O", "O", "O", "O", "O", "O", "O", "O", "O", "Hf", "Hf", "Hf", "Hf", "Hf", "Ge", "Ge", "Ge", "Ge", "Ge", "O", "O", "O", "O", "O", "O", "O", "O", "O", "O", "Tl", "Tl", "Tl", "Tl", "Tl", "Tl", "Tl", "Tl", "Tl", "Tl", "Tl", "Tl", "Tl", "Tl", "Tl", "Tl", "Tl", "Tl", "Tl", "Tl", "Tl", "Tl", "Tl", "Tl", "Tl", "Tl", "Tl", "Tl", "Tl", "Tl", "Tl", "Tl", "Tl", "Tl", "Tl", "Tl", "Tl", "Tl", "Tl", "Tl", "Tl", "Tl", "Tl", "Tl", "Tl", "Tl", "Tl", "Tl"], "positions_angstrom": [[-3.8, 10.874, 5.5], [-3.8, 15.72, 5.5], [1.046, 1.183, 5.5], [1.046, 6.029, 5.5], [-3.8, 6.029, 5.5], [-1.046, 13.353, 5.5], [-5.892, 13.353, 5.5], [-5.892, 18.198, 5.5], [-1.046, 3.662, 5.5], [-1.046, 8.507, 5.5], [-2.423, 14.537, 6.467], [-7.268, 14.537, 6.467], [2.423, 4.845, 6.467], [-2.423, 4.845, 6.467], [-2.423, 9.691, 6.467], [-4.846, 12.114, 6.219], [-4.846, 16.959, 6.219], [0.0, 2.422, 6.219], [0.0, 7.268, 6.219], [0.0, 12.114, 6.219], [-3.606, 12.995, 7.172], [-8.451, 12.995, 7.172], [1.24, 3.304, 7.172], [1.24, 8.15, 7.172], [-3.606, 8.15, 7.172], [-1.24, 11.232, 7.172], [-6.086, 11.232, 7.172], [-6.086, 16.078, 7.172], [3.606, 6.387, 7.172], [-1.24, 6.387, 7.172], [-1.326, 13.697, 8.188], [-6.171, 13.697, 8.188], [3.52, 4.006, 8.188], [-1.326, 4.006, 8.188], [-1.326, 8.852, 8.188], [-3.52, 10.53, 8.188], [-3.52, 15.376, 8.188], [-8.366, 15.376, 8.188], [1.326, 5.685, 8.188], [-3.52, 5.685, 8.188], [-4.846, 9.691, 9.004], [-4.846, 14.537, 9.004], [4.846, 4.846, 9.004], [-0.0, 4.846, 9.004], [-0.0, 9.691, 9.004], [-2.423, 12.114, 9.004], [-7.269, 12.114, 9.004], [2.423, 2.423, 9.004], [2.423, 7.268, 9.004], [-2.423, 7.268, 9.004], [-0.836, 10.991, 9.866], [-5.682, 10.991, 9.866], [-5.682, 15.837, 9.866], [-0.836, 1.3, 9.866], [-0.836, 6.145, 9.866], [-4.01, 13.237, 9.866], [-4.01, 18.083, 9.866], [0.836, 3.546, 9.866], [0.836, 8.392, 9.866], [-4.01, 8.392, 9.866], [-3.26, 11.004, 10.796], [-3.26, 15.851, 10.795], [-8.106, 15.849, 10.799], [1.588, 6.158, 10.796], [-3.261, 6.159, 10.794], [-1.586, 13.224, 10.795], [-6.434, 13.224, 10.797], [3.259, 3.533, 10.799], [-1.585, 3.532, 10.794], [-1.586, 8.379, 10.793], [-4.847, 12.115, 11.648], [-4.847, 16.961, 11.653], [0.001, 2.42, 11.652], [0.0, 7.267, 11.644], [-0.0, 12.115, 11.648], [-2.423, 9.691, 11.64], [-2.423, 14.538, 11.641], [-7.272, 14.536, 11.647], [2.425, 4.846, 11.647], [-2.422, 4.845, 11.637], [-1.102, 10.532, 12.46], [-5.944, 10.529, 12.461], [-5.946, 15.376, 12.46], [3.742, 5.688, 12.471], [-1.106, 5.69, 12.459], [-3.74, 13.693, 12.46], [-8.593, 13.698, 12.47], [1.096, 4.009, 12.46], [1.101, 8.852, 12.458], [-3.742, 8.849, 12.464], [-3.671, 11.234, 13.477], [-3.674, 16.081, 13.468], [1.171, 1.547, 13.49], [1.166, 6.397, 13.474], [-3.674, 6.389, 13.472], [-1.168, 12.989, 13.479], [-6.014, 12.989, 13.471], [-6.026, 17.842, 13.487], [-1.179, 3.307, 13.469], [-1.173, 8.146, 13.467], [-4.846, 9.693, 14.192], [-4.848, 14.539, 14.185], [-4.848, 19.384, 14.212], [-0.001, 4.847, 14.182], [0.002, 9.688, 14.181], [-2.42, 12.111, 14.423], [-7.272, 12.118, 14.414], [-7.271, 16.962, 14.447], [2.421, 7.27, 14.416], [-2.422, 7.268, 14.412], [-3.447, 13.364, 15.154], [-8.294, 13.356, 15.16], [1.373, 3.684, 15.154], [1.392, 8.519, 15.154], [-3.449, 8.512, 15.153], [-1.384, 10.86, 15.149], [-6.246, 10.867, 15.148], [-6.227, 15.702, 15.153], [3.444, 6.035, 15.167], [-1.395, 6.026, 15.157], [-6.74, 21.333, 18.096], [-5.943, 18.109, 17.718], [-14.865, 29.431, 17.978], [-11.66, 28.637, 17.681], [-10.808, 25.388, 17.992], [-9.984, 22.132, 17.826], [-4.304, 23.759, 17.992], [-3.53, 20.514, 17.762], [-12.427, 31.856, 18.095], [-9.224, 31.039, 17.719], [-8.392, 27.817, 17.993], [-7.549, 24.543, 17.752], [-5.983, 23.074, 20.864], [-5.152, 19.796, 20.726], [-14.069, 31.117, 20.846], [-10.805, 30.314, 20.732], [-10.044, 27.112, 20.852], [-9.205, 23.871, 20.765], [-8.431, 20.645, 20.871], [-2.73, 22.242, 20.67], [-11.631, 33.569, 20.845], [-13.241, 27.894, 20.684], [-7.614, 29.539, 20.848], [-6.796, 26.294, 20.762], [-6.668, 21.352, 23.595], [-5.861, 18.122, 23.595], [-14.744, 29.428, 23.595], [-11.514, 28.62, 23.595], [-10.706, 25.39, 23.595], [-9.899, 22.16, 23.595], [-4.245, 23.775, 23.595], [-3.438, 20.544, 23.595], [-12.322, 31.851, 23.595], [-9.091, 31.043, 23.595], [-8.283, 27.813, 23.595], [-7.476, 24.582, 23.595], [-6.13, 23.236, 26.353], [-5.322, 20.006, 26.353], [-14.206, 31.312, 26.353], [-10.975, 30.505, 26.353], [-10.168, 27.274, 26.353], [-9.36, 24.044, 26.353], [-8.553, 20.814, 26.353], [-2.899, 22.429, 26.353], [-11.783, 33.735, 26.353], [-13.398, 28.082, 26.353], [-7.745, 29.697, 26.353], [-6.937, 26.467, 26.353]]}, "run_times": ["search of a film's placings with PET-MAD (168 atoms): 87 s on 16 vCPUs (AMD EPYC).", "r²SCAN+rVV10 relaxation of a slab, 5 runs (48 to 168 atoms): 83 to 826 s each on 16 vCPUs (AMD EPYC, Intel Xeon).", "r²SCAN+rVV10 levels of a slab (168 atoms): 440 s on 16 vCPUs (AMD EPYC)."]}